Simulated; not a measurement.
{"formula": "BaY2CuO5", "space_group": "Pnma", "property": "the electronic and static permittivities, Born charges and optical vibrations at Γ", "method": {"name": "the dielectric response, starting from the crystal as relaxed in B3LYP", "program": "our DFT code", "run_in": "B3LYP", "as_run": ["Our DFT code calculated the response to a field by perturbation theory in B3LYP, for the relaxed crystal, in its magnetic order and averaged over that order's domains."], "by_quantity": ["birefringence: B3LYP, of the electrons alone, at long wavelengths; in size", "refractive index: B3LYP, of the electrons alone, at long wavelengths"], "in_general": "Perturbation theory gives the electronic permittivity and, except in most magnets, the Born charges. Where it can't take the ground state's functional, another stands in. Harmonic vibrations give the ions' part. Against measurements, r²SCAN's electronic permittivity was typically 5% off (HSE06's 2%), at worst 31% high or 66% low, and the top frequency 3%. Across 120 crystals, r²SCAN's static permittivity was typically 4% off below 20, and 21% above. Our DFT code gives the electrons' response and force constants. A repeat uses VASP. Our own scripts take slopes where runs give only forces or Berry phases, impose symmetry and sum rules, find the modes, and apply Gonze and Lee's formulas."}, "structure": {"cell": {"a": 12.255, "b": 5.705, "c": 7.272}, "sites": [["Ba", "4c", 0.0954, 0.25, 0.0679], ["Y", "4c", 0.2134, 0.25, 0.6127], ["Y", "4c", 0.4269, 0.25, 0.8945], ["Cu", "4c", 0.3394, 0.25, 0.2808], ["O", "4c", 0.4015, 0.25, 0.5838], ["O", "8d", 0.0696, 0.5068, 0.6594], ["O", "8d", 0.2288, 0.0048, 0.3538]], "relaxed_in": "B3LYP", "starting_structure": "a measured one from the Crystallography Open Database"}, "values": {"electronic_permittivity": 4.19, "static_permittivity": null, "refractive_index": 2.047, "birefringence": 0.071, "lowest_optical_vibration_at_Γ_in_cm⁻¹": null, "highest_vibration_at_Γ_without_the_longitudinal_shift_in_cm⁻¹": null, "highest_vibration_at_Γ_with_the_longitudinal_shift_in_cm⁻¹": null}, "notes_on_the_results": {"notes": ["Our DFT code calculated the response to a field by perturbation theory in B3LYP, for the relaxed crystal, in its magnetic order and averaged over that order's domains.", "Electronic permittivity ε∞, with the ions held: 4.27 along a, 4.29 along b and 4.01 along c, with a mean of 4.19. Well below the gap and above the vibrations, the mean gives a refractive index of 2.047, and the birefringence is 0.071.", "Born charges in e, as means over directions, with their range over an element's sites: Ba +2.75, Y +3.63 to +3.97, Cu +1.75, O −2.59 to −2.37.", "The run for the vibrations at Γ was stopped at our time limit, so neither they nor the static permittivity are given."]}, "run_times": {"this_calculation": ["Our DFT code, B3LYP DFPT Γ-point phonons with their ground state, unfinished (72 atoms, 4 k-points, spin-polarised): 15 h on 32 vCPUs (AMD EPYC).", "Our DFT code, B3LYP single point (72 atoms, 8 k-points, spin-polarised): 3.0 min on 16 vCPUs (AMD EPYC).", "Our DFT code, B3LYP DFPT permittivity and Born charges with their ground state (72 atoms, 8 k-points, spin-polarised): 6.6 h on 32 vCPUs (AMD EPYC).", "Together these used 692 vCPU-hours."]}}